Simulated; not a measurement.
{"formula": "YVO4", "space_group": "I4_1/a", "property": "Seebeck coefficient against doping and temperature", "of": {"carriers": "holes"}, "method": {"name": "Boltzmann equation at a constant relaxation time, on HSE06's bands with spin–orbit coupling, as our own script fitted them to its levels and r²SCAN's", "program": "The DFT code and BoltzTraP2 26.3.1", "known_error": "In our only tests with gaps over 1 eV in r²SCAN, on three oxides and TiCoSb, whose gaps reach 2.2 eV, it fell short of all 14 measured coefficients, typically by a third."}, "notes": ["BoltzTraP2 interpolated the bands from 152 k-points that symmetry leaves distinct, and misses further points near the edges by about 1 meV.", "Each mass is that of one parabolic band with as many holes and the same conductivity or Seebeck coefficient.", "The values without an axis are for grains of all orientations side by side.", "While one sign of carrier conducts, the coefficient depends on how the relaxation time changes with energy, and not on its length. The second set of values has scattering in proportion to the density of states, which in doped crystals missed measurements by more, nearly always falling short, and sometimes had the wrong sign.", "Doping only moves the Fermi level in the static crystal's bands, which is crude at 10²¹ per cm³. Phonon drag and polarons are left out, and whether the crystal can be so doped or so heated isn't calculated.", "The remaining notes are on the crystal's structure and ground state.", "A real form can lie above another if it is made at high pressure or temperature. DFT can also misrank two forms, as r²SCAN puts rutile above anatase, and hcp Co above bcc.", "In our tests on thirteen oxides of pentavalent V, the gap in r²SCAN was from 13% narrower than the measured one to 30% wider, and more often wider."], "caution": "Some of these results are doubtful; see the notes after them.", "values": {"net_doping_per_cm3": [1e+18, 1e+19, 1e+20, 1e+21], "seebeck_coefficient_microvolt_per_K": {"300 K": [726, 528, 332, 154], "600 K": [815, 617, 419, 226], "900 K": [856, 657, 459, 262]}, "seebeck_coefficient_with_scattering_by_density_of_states_microvolt_per_K": {"300 K": [661, 463, 269, 98], "600 K": [758, 559, 362, 174], "900 K": [810, 612, 414, 221]}, "seebeck_coefficient_by_axis_microvolt_per_K": {"a": {"300 K": [727, 528, 333, 157], "600 K": [817, 618, 420, 227], "900 K": [855, 656, 458, 261]}, "c": {"300 K": [724, 526, 328, 138], "600 K": [800, 602, 404, 211], "900 K": [864, 666, 468, 275]}}, "conductivity_over_relaxation_time_1e18_per_ohm_m_s": {"300 K": [0.0092, 0.092, 0.92, 8.7], "600 K": [0.0078, 0.078, 0.78, 7.5], "900 K": [0.0065, 0.065, 0.65, 6.3]}, "conductivity_over_relaxation_time_by_axis_1e18_per_ohm_m_s": {"a": {"300 K": [0.012, 0.12, 1.2, 12], "600 K": [0.01, 0.1, 1.0, 10], "900 K": [0.0088, 0.088, 0.88, 8.5]}, "c": {"300 K": [0.0032, 0.032, 0.32, 3.1], "600 K": [0.0025, 0.025, 0.24, 2.3], "900 K": [0.002, 0.02, 0.2, 1.9]}}, "fermi_level_below_the_valence_band_top_eV": {"300 K": [-0.15, -0.09, -0.03, 0.05], "600 K": [-0.37, -0.25, -0.13, 0.0], "900 K": [-0.6, -0.42, -0.24, -0.06]}, "conductivity_mass_in_electron_masses": {"300 K": [3.1, 3.1, 3.1, 3.2], "600 K": [3.6, 3.6, 3.6, 3.8], "900 K": [4.3, 4.3, 4.3, 4.5]}, "seebeck_mass_in_electron_masses": {"300 K": [6.1, 6.1, 6.1, 6.4], "600 K": [6.0, 6.0, 6.0, 6.0], "900 K": [5.5, 5.5, 5.5, 5.4]}, "highest_power_factor_over_relaxation_time_1e10_W_per_m_K2_s": {"300 K": 21, "600 K": 38, "900 K": 43}, "doping_at_that_power_factor_per_cm3": {"300 K": 1e+21, "600 K": 1e+21, "900 K": 1e+21}, "seebeck_coefficient_at_that_power_factor_microvolt_per_K": {"300 K": 154, "600 K": 226, "900 K": 262}, "gap_of_these_bands_eV": 4.4}, "structure": {"origin_choice": 2, "cell": {"a": 5.028, "c": 11.203}, "sites": [["Y", "4a", 0, 0.25, 0.125], ["V", "4b", 0, 0.25, 0.625], ["O", "16f", 0.1446, 0.0034, 0.2946]], "relaxed_in": "r²SCAN", "starting_structure": "a calculated one from the Open Quantum Materials Database"}, "ground_state": {"method": "r²SCAN", "program": "dft", "energy_above_hull_meV_per_atom": 24, "magnetic_order": "none"}, "notes_on_the_results": {"notes": ["The bands are r²SCAN's, corrected by a fit to HSE06's own levels at 42 k-points. Near the edges the fit misses a point that is left out of it by about 3 meV, on average.", "The bands have a gap of 4.40 eV, against a gap of 3.17 eV in r²SCAN with spin–orbit coupling.", "Within 0.3 eV of their top, the valence bands have maxima at Γ (one valley, shared by 2 bands).", "The highest power factor is sought among the dopings of 10¹⁷ to 10²¹ per cm³ that give the coefficient the carriers' own sign, and leave the Fermi level within 0.5 eV of the gap. At 300, 600 and 900 K it is still rising at one of those limits.", "The remaining notes are on the crystal's structure and ground state.", "The crystal's relaxation began in space group C2/c with 12 atoms in the primitive cell, and ended within 0.03 Å of the higher symmetry of space group I4_1/a.", "The crystal lies 24 meV per atom above another structure of this formula, a measured one (COD 9009764) in space group I4_1/amd."]}, "run_times": {"this_property": ["r²SCAN+SOC single point with band energies, 4 runs (12 atoms, 75 k-points): from 9 s (bands at 8 k-points) to 17 s (bands at 44 k-points) on 16 vCPUs, summing to 47 s.", "Gaussian-process model of a hybrid's correction to the bands, 3 runs: 1 to 2 s each on 4 vCPUs (AMD EPYC), summing to 5 s.", "HSE06+SOC single point with band energies, 2 runs (12 atoms, 32 k-points, light settings): 59 s (bands at 19 k-points) and 87 s (bands at 15 k-points) on 16 vCPUs (Intel Xeon).", "BoltzTraP2, band interpolation and Boltzmann transport (12 atoms, 11 bands, 152 irreducible k-points): 7 s on 4 vCPUs (AMD EPYC).", "BoltzTraP2, band interpolation and search for valleys (12 atoms, 11 bands, 152 irreducible k-points): 3 s on 4 vCPUs (AMD EPYC).", "Together these used 52 vCPU-minutes."]}}